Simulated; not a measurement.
{"formula": "ZnAm6Si2S14", "space_group": "P3", "property": "magnetic ground state among collinear orders", "method": {"name": "r²SCAN", "program": "dft", "known_error": "On compounds of Ce, Yb and the actinides in our tests, it told rightly whether a magnet has a net moment or is an antiferromagnet in 29 of 41, and gave moments to 30 of 43 that have no magnetic order."}, "notes": ["The moments are spins alone, and a site's is that within a sphere whose radius is about 0.4 of its atom's shortest bond.", "A label such as Am1 counts that element's sites, in the structure's order.", "The values with spin–orbit coupling rest on a further run, with no atom moved and the spins started along c. All the others leave it out.", "The polarisation is averaged over about 0.1 eV.", "Nearly all the compounds of Am from which the hull is built are copies of like elements' compounds, so a missing competing phase is likelier than usual.", "A partly filled 5f shell has several states in r²SCAN, and a calculation can end in one that is up to 0.1 eV per atom above the lowest, with another gap and another ranking of the magnetic orders. In our tests against measurement, r²SCAN bound trivalent americium too weakly, by about 0.8 eV for each Am atom, and tetravalent by 0.4. So it can make americium divalent where it really isn't.", "The moments on americium are the spins alone, without the orbital moment. In trivalent americium, the usual kind, the orbital moment cancels the spin, so americium may really have no moment.", "The fillings of the 5f orbitals in these states weren't compared, so some of the difference between them may not be a coupling of the spins.", "r²SCAN can give a metal moments that are too large, or that the real one lacks, and can choose the wrong order."], "caution": "Some of these results are doubtful; see the notes after them.", "values": {"magnetic_order": "ferromagnetic", "kind_of_order_is_decided_in_this_method": true, "net_moment_μB_per_formula_unit": 36.0, "magnetisation_T": 0.84, "site_moments_μB": {"Am1": 5.89, "Am2": 5.89, "S1": -0.04, "S3": -0.13, "S4": -0.07, "S5": -0.16, "S6": -0.07}, "spin_polarisation_at_fermi_level_percent": 100, "whole_band_gap_of_the_insulating_spin_eV": 2.98, "with_spin_orbit": {"sizes_of_spin_moments_μB": {"Am": 5.68, "S": {"from": 0.03, "to": 0.14}}, "net_spin_moment_μB_per_formula_unit": 35.04}, "without_it_on_the_same_k_points": {"sizes_of_spin_moments_μB": {"Am": 5.89, "S": {"from": 0.03, "to": 0.16}}, "net_spin_moment_μB_per_formula_unit": 36.0}, "list_of_orders": [{"order": "parallel spins", "energy_meV_per_magnetic_atom": 0}, {"order": "spins opposed in half of the Am1–Am2 pairs at 4.23 Å, half at 4.26 Å, none of the Am1–Am1 pairs at 5.43 Å, none of the Am2–Am2 pairs at 5.44 Å and half of the Am1–Am2 pairs at 5.48 Å", "energy_meV_per_magnetic_atom": 35}, {"order": "spins opposed in none of the Am1–Am2 pairs at 4.23 Å, 2/3 at 4.26 Å, 2/3 of the Am1–Am1 pairs at 5.43 Å, 2/3 of the Am2–Am2 pairs at 5.44 Å and 2/3 of the Am1–Am2 pairs at 5.48 Å", "energy_meV_per_magnetic_atom": 38}]}, "structure": {"cell": {"a": 10.059, "c": 5.705}, "sites": [["Zn", "1a", 0, 0, 0.0134], ["Am", "3d", 0.1213, 0.3543, 0.2633], ["Am", "3d", 0.3551, 0.2311, 0.7619], ["Si", "1b", "1/3", "2/3", 0.68], ["Si", "1c", "2/3", "1/3", 0.1759], ["S", "1b", "1/3", "2/3", 0.0453], ["S", "1c", "2/3", "1/3", 0.5411], ["S", "3d", 0.0853, 0.2441, 0.7867], ["S", "3d", 0.1111, 0.5891, 0.5344], ["S", "3d", 0.2454, 0.1619, 0.267], ["S", "3d", 0.5242, 0.1108, 0.0304]], "relaxed_in": "r²SCAN", "starting_structure": "a guess, made by putting other elements into another crystal's structure, with its cell estimated from like compounds, by learned potentials and a fit to DFT's volumes"}, "ground_state": {"method": "r²SCAN", "program": "dft", "energy_above_hull_meV_per_atom": 15}, "notes_on_the_results": {"notes": ["By their coarse meshes of k-points, the list's energies can be several meV off.", "The pairs that S bridges at over 140° are Am–S–Am at 5.44 Å (155°) and 5.71 Å (142 to 143°).", "This is the lowest state found from ten collinear starts. The list's distances and energies, per Am, are from rougher runs with fewer k-points, on the structure relaxed from parallel spins. With the two compared states relaxed and with the full k-points, the best other state lies 33 meV per Am higher. The list leaves out further states, from +39 up.", "It is a half-metal, with its gap in the minority spin. r²SCAN puts the filled 5f levels of americium too high and the empty ones too low, which can close a gap, and then makes its magnetic order and spin polarisation unreliable.", "Spin–orbit coupling takes the ground state's density of states at the Fermi level from 0.43 to 0.69 per eV per atom. So large a change may come from a sharp peak, and is then unreliable."]}}